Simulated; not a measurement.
{"formula": "VP4", "space_group": "C2/c", "property": "dielectric response", "method": {"name": "r²SCAN finite displacements for the vibrations and the Born charges, by forces and Berry phases, and PBEsol+U (U = 2.4 eV on V) perturbation theory for the electronic permittivity, at 0 K, in its magnetic order", "program": "dft", "known_error": "In our tests on magnetic insulators, nearly all with a U, PBEsol's electronic permittivity on its own structures was typically 17% above the measured one (17 crystals, whose mean errors ran from 5 to 40%), and in CrN, where it stood in as it does here, both permittivities were about 35% above those of one measured film."}, "notes": ["The indices and the reflectance, at normal incidence, hold well below the gap and above the vibrations, and the polarisability is by Clausius and Mossotti's relation. A single permittivity is a mean over directions, and the single index and the reflectance follow from the mean electronic permittivity. The principal indices are listed lowest first, and the birefringence is their spread.", "Tensors have x along a and y in the plane of a and b, and a Born tensor is that of the atom at its site's listed position, with a row for each direction of the field. An element's sites are numbered in the structure's order.", "The listed frequencies are harmonic, at Γ and transverse, with each degenerate set given once. Stability away from Γ wasn't calculated.", "The remaining notes are on the crystal's structure and ground state.", "r²SCAN can choose the wrong magnetic order, or give one to a crystal that really has none."], "caution": "Some of these results are doubtful; see the notes after them.", "structure": {"cell": {"a": 5.308, "b": 11.088, "c": 6.073, "beta": 112.02}, "sites": [["V", "4e", 0, 0.0677, 0.25], ["P", "8f", 0.2227, 0.4111, 0.3227], ["P", "8f", 0.223, 0.2705, 0.8136]], "relaxed_in": "r²SCAN", "starting_structure": "a measured one from the Crystallography Open Database"}, "values": {"static_permittivity": 20.2, "electronic_permittivity": 18.4, "ionic_permittivity": 1.83, "refractive_index": 4.29, "principal_refractive_indices": [4.105, 4.163, 4.578], "birefringence": 0.472, "reflectance_below_the_gap": 0.387, "electronic_polarisability_Å3_per_formula_unit": 16.9, "static_permittivity_tensor": [[18.3, 0, -1.5], [0, 18.2, 0], [-1.5, 0, 24.1]], "electronic_permittivity_tensor": [[17.6, 0, -1.0], [0, 16.9, 0], [-1.0, 0, 20.7]], "born_charges_e": [{"site": "V", "mean": -2.81, "tensor": [[-1.87, 0, 0.33], [0, -2.81, 0], [0.47, 0, -3.77]]}, {"site": "P1", "mean": 0.74, "tensor": [[0.5, -0.12, -0.08], [-0.04, 0.79, 0.41], [0.19, 0.54, 0.93]]}, {"site": "P2", "mean": 0.67, "tensor": [[0.43, 0.31, -0.09], [0.46, 0.61, 0.14], [-0.42, -0.54, 0.96]]}], "infrared_active_frequencies_cm-1": [184, 223, 225, 296, 308, 330, 345, 354, 404, 416, 459, 464], "permittivity_that_each_adds": [0.28, 0.34, 0.1, 0.15, 0.15, 0.37, 0.19, 0.15, 0.02, 0.04, 0.01, 0.02], "other_optical_frequencies_cm-1": [147, 153, 158, 215, 281, 298, 310, 329, 329, 409, 422, 439, 442, 466, 508], "highest_polar_longitudinal_frequency_cm-1": 465}, "ground_state": {"method": "r²SCAN", "program": "dft", "energy_above_hull_meV_per_atom": 0, "magnetic_order": "antiferromagnetic"}, "notes_on_the_results": {"notes": ["Perturbation theory here doesn't take r²SCAN with spin, so the electronic permittivity is PBEsol+U's, on the same structure. HSE06 gave no electronic permittivity. The response to a field didn't converge with the k-points of our usual mesh, and no finer one was run. So PBEsol stood in for HSE06, with a U of 2.4 eV on V. In our tests PBEsol+U's value was 8 to 34% above HSE06's in seven magnets, and 81% in one with a narrow gap, so it doesn't compare well with another crystal's in HSE06.", "Of the 1.83 that the ions add to the mean permittivity, 0.37 comes from the vibration at 330 cm⁻¹ (kinetic energy 54% V and 46% P), 0.34 from that at 223 cm⁻¹ (80% P and 20% V) and 0.28 from that at 184 cm⁻¹ (85% P and 15% V). The polar vibrations' mean frequency, weighted by what each adds and taken over inverse squares, is 260 cm⁻¹.", "The lowest optical vibration's kinetic energy is 73% P and 27% V, and the highest one's 98% P.", "With so narrow a gap the electronic permittivity can be far off.", "Whether it has a gap depends on its magnetic state, since it is a metal in at least one other that was tried.", "The structure's symmetry forbids piezoelectricity.", "For comparison, the crystal was relaxed again and calculated wholly in PBEsol, with a U of 2.4 eV on V. Its volume there is 0.7% larger. That gives a mean electronic permittivity of 17.72 and a static one of 18.9, with the lowest vibration at 124 cm⁻¹. That relaxation, and any run in PBEsol with phonons or Berry phases, count in this record's times, but not in its values.", "The remaining notes are on the crystal's structure and ground state.", "Calculated moments can open a gap as narrow as this crystal's in one that is really a metal, as r²SCAN's do in TaSe₂, though a real gap may also be wider."]}, "run_times": {"this_property": ["r²SCAN finite-difference Γ-point phonons with their ground state (20 atoms, 126 k-points, spin-polarised): 19 min on 16 vCPUs (AMD EPYC).", "r²SCAN single point with Berry-phase polarisation, 16 runs (20 atoms, 168 k-points, spin-polarised): 1.7 to 3.2 min each on 16 vCPUs (AMD EPYC), summing to 42 min.", "HSE06 single point (20 atoms, 24 k-points, spin-polarised): 4.3 min on 16 vCPUs (AMD EPYC).", "HSE06 DFPT permittivity and Born charges with their ground state (20 atoms, 24 k-points, spin-polarised): 35 min on 32 vCPUs (AMD EPYC).", "PBEsol+U single point (20 atoms, 24 k-points, spin-polarised): 18 s on 4 vCPUs (AMD EPYC).", "PBEsol+U single point, 3 runs (20 atoms, spin-polarised): from 10 s (128 k-points) to 15 s (126 k-points) on 16 vCPUs (AMD EPYC), summing to 38 s.", "PBEsol+U single point with band energies, 7 runs (20 atoms, 126 k-points, spin-polarised): from 12 s (bands at 36 k-points) to 41 s (bands at 147 k-points) on 16 vCPUs, summing to 2.8 min.", "PBEsol+U DFPT permittivity and Born charges with their ground state (20 atoms, 126 k-points, 864-point k-mesh for the field's response in a reduced basis, spin-polarised): 5.3 min on 32 vCPUs (AMD EPYC).", "PBEsol+U relaxation (20 atoms, 60 k-points, spin-polarised, 6 steps): 71 s on 16 vCPUs (Intel Xeon).", "PBEsol+U DFPT Γ-point phonons, permittivity and Born charges with their ground state (20 atoms, 126 k-points, spin-polarised): 31 min on 32 vCPUs (Intel Xeon).", "Together these used 57 vCPU-hours."]}}